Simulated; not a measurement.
{"formula": "Ba2Pt7In12", "space_group": "P-6", "property": "Bader charges", "method": {"name": "r²SCAN, with Bader's analysis of the density", "program": "our DFT code", "known_error": "In our tests on over 100 crystals, our DFT code's and VASP's mean charges of an element differed by 0.01 e in the median, and by about 0.3 e at most, in perchlorates, where our DFT code's match a calculation with all the electrons."}, "notes": ["Sites are numbered by element in the order of the structure's list, and are given only where an element's atoms differ by 0.05 e or more.", "A Bader charge is not an oxidation state: in a salt it's usually smaller, and in an alloy it also counts how the atoms share the space.", "Our own script averages the atoms' charges, and gives any maximum of the density on a bond between two like atoms of a non-metal or metalloid to those atoms.", "Electrons between the atoms, as in an electride, count as an atom's unless the density has a maximum there.", "The values leave out spin–orbit coupling."], "values": {"mean_charges_e": {"Ba": 1.29, "Pt": -1.31, "In": 0.55}, "charges_of_unlike_sites_e": {"Pt1": -1.21, "Pt2": -1.29, "Pt3": -1.38, "In1": 0.49, "In2": 0.59, "In3": 0.46, "In4": 0.66}, "mean_basin_volumes_Å3": {"Ba": 25.8, "Pt": 26.1, "In": 19.3}}, "structure": {"cell": {"a": 11.024, "c": 4.426}, "sites": [["Ba", "1a", 0, 0, 0], ["Ba", "1d", "1/3", "2/3", 0.5], ["Pt", "1e", "2/3", "1/3", 0], ["Pt", "3j", 0.0445, 0.4469, 0], ["Pt", "3k", 0.256, 0.2352, 0.5], ["In", "3j", 0.1254, 0.7286, 0], ["In", "3j", 0.3813, 0.1912, 0], ["In", "3k", 0.0334, 0.2794, 0.5], ["In", "3k", 0.5419, 0.4259, 0.5]], "relaxed_in": "r²SCAN", "starting_structure": "a calculated one from the Alexandria database"}, "ground_state": {"method": "r²SCAN", "program": "our DFT code", "energy_above_hull_meV_per_atom": 25, "magnetic_order": "none"}, "run_times": {"this_property": ["Our DFT code, r²SCAN single point with Bader charges (21 atoms, 275 k-points): 43 s on 16 vCPUs (Intel Xeon)."]}}